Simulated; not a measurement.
{"formula": "NiPt3Si4", "space_group": "P2_1/m", "property": "vacancy", "of": {"defect": "Si vacancy", "site": ["Si", "2e", 0.82, 0.25, 0.0419], "charge": 0}, "method": {"name": "r²SCAN supercell, relaxed in a fixed cell", "program": "dft", "known_error": "In 25 pure metals the vacancy's energy was 0.3 eV from the measured one on average and up to 1.1 eV off; no alloy or metallic compound was checked, and of magnetic compounds only two oxides, whose O vacancies were 0.3 and 0.9 eV too high."}, "notes": ["It is in a supercell of 96 atoms that repeats every 11.0 Å.", "In the compound the chemical potential of Si is at most its element's, and wherever it is lower, the vacancy costs less by as much.", "An element's sites are numbered in the order in which the structure lists them.", "The values leave out spin–orbit coupling."], "values": {"formation_energy_with_its_atom_put_in_its_element_eV": 0.28, "the_same_with_no_atom_moved_eV": 0.77, "element_as": "Si (space group Fd-3m)", "change_of_net_moment_muB": 0.0}, "structure": {"cell": {"a": 5.475, "b": 3.542, "c": 11.809, "beta": 90.08}, "sites": [["Ni", "2e", 0.002, 0.25, 0.3491], ["Pt", "2e", 0.5013, 0.25, 0.9006], ["Pt", "2e", 0.503, 0.25, 0.4035], ["Pt", "2e", 0.9995, 0.25, 0.841], ["Si", "2e", 0.306, 0.25, 0.7001], ["Si", "2e", 0.3152, 0.25, 0.217], ["Si", "2e", 0.82, 0.25, 0.0419], ["Si", "2e", 0.8422, 0.25, 0.5395]], "relaxed_in": "r²SCAN", "starting_structure": "an ordered model of a disordered alloy, made by putting other elements into a structure from the Materials Project or the Crystallography Open Database and relaxing it with the learned potential PET-OMat"}, "ground_state": {"method": "r²SCAN", "program": "dft", "energy_above_hull_meV_per_atom": 5, "magnetic_order": "none"}, "notes_on_the_results": {"notes": ["Of the sites that DFT relaxed, the cheapest is Si3.", "Relaxing moves the nearest atoms: 6 Pt by 0.02 Å outwards on average; 2 Si by 0.14 Å inwards on average.", "A learned potential (PET-OMat) gave DFT its first guesses, and found no other low minimum by pushing the atoms around this vacancy. Also relaxed: Si2, 0.46 eV higher (its largest move is Si's 0.21 Å); Si1, 0.58 eV higher (its largest move is Si's 0.12 Å); Si4, 0.62 eV higher (its largest move is Ni's 0.16 Å). That comparison is only on the relaxation's coarser k-points."]}, "run_times": {"this_property": ["The learned potential PET-OMat, relaxations of a supercell with a vacancy (95 atoms, 4 defect positions): 1.7 min on 16 vCPUs (AMD EPYC).", "r²SCAN relaxation in a fixed cell, 5 runs (12 k-points): from 91 s to 2.0 min (both of those: 95 atoms, 5 steps) on 16 vCPUs (AMD EPYC), summing to 8.6 min.", "r²SCAN single point, 14 runs: from 25 s (16 atoms, 648 k-points) to 5.0 min (95 atoms, 108 k-points) on 16 vCPUs, summing to 27 min.", "r²SCAN single point (16 atoms, 72 k-points): 17 s on 4 vCPUs (AMD EPYC).", "Together these used 9.9 vCPU-hours.", "Its runs, timed or not, include those on the perfect crystal, but not any shared ones behind its element's energy."]}}